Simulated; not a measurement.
{"formula": "Ba2Cu2Cd2S5", "space_group": "C2/m", "property": "spin–orbit splittings at the band edges", "method": {"name": "r²SCAN with spin–orbit coupling", "program": "dft", "known_error": "In our tests on 11 semiconductors with no atom heavier than tellurium, r²SCAN's split-off energies were typically 5% under the measured ones (in Carrier and Wei, arXiv:cond-mat/0403409), while its gaps are usually too narrow, and its spin splittings have had only one test against measurement (Sakano et al., arXiv:1205.3005)."}, "notes": ["The bands, and so the gap, were made self-consistent with spin–orbit coupling, with no atom moved.", "The crystal has an inversion, which with time reversal keeps every level twofold, so no band's spins are split.", "The remaining notes are on the crystal's structure and ground state.", "r²SCAN puts Cu's and Ag's filled d levels too high, so such a compound's gap is typically 0.6 to 1.1 eV too narrow, and can close."], "structure": {"cell": {"a": 14.717, "b": 4.102, "c": 9.204, "beta": 113.58}, "sites": [["Ba", "4i", 0.3298, 0, 0.8038], ["Cu", "4i", 0.3759, 0, 0.4533], ["Cd", "4i", 0.0503, 0, 0.7572], ["S", "2a", 0, 0, 0], ["S", "4i", 0.1285, 0, 0.4409], ["S", "4i", 0.3369, 0, 0.1852]], "relaxed_in": "r²SCAN", "starting_structure": "a calculated one from the Open Quantum Materials Database"}, "values": {"r²SCAN_gap_without_the_coupling_eV": 1.49, "r²SCAN_gap_with_the_coupling_eV": 1.48, "valence_top_at": "Γ", "conduction_bottom_at": "Γ", "valence_spin_splitting_meV": 0, "valence_spin_splitting_coefficient_α_eV_Å": 0, "conduction_spin_splitting_meV": 0, "conduction_spin_splitting_coefficient_α_eV_Å": 0}, "measured": ["Measured: band gap 2.21 eV (UV-vis diffuse reflectance)."], "ground_state": {"method": "r²SCAN", "program": "dft", "energy_above_hull_meV_per_atom": 9, "magnetic_order": "none"}, "notes_on_the_results": {"notes": ["Without the coupling, neither edge is a threefold level that lies clear of the other bands, so no split-off energy is given."]}, "run_times": {"this_property": ["r²SCAN+SOC single point with band energies (11 atoms, 36 k-points, with a search for the band edges over many further k-points): 14 s on 16 vCPUs (AMD EPYC)."]}}